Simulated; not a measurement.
{"formula": "Pd21Sn2P6", "space_group": "Fm-3m", "property": "electric field gradients and quadrupole couplings", "method": {"name": "r²SCAN", "program": "dft", "known_error": "In our tests on 74 crystals, 83 quadrupole couplings of various elements lay typically 10% from the measured ones, and within 25% four times in five, though small ones can be far off."}, "notes": ["The gradients are for atoms at rest. Vzz is the tensor's principal value of largest size. A site's number counts its element's sites in the structure's order.", "Spin–orbit coupling is left out, which can move the gradients at and beside Sn. In our tests it moved some heavy elements' by next to nothing, and Bi's in Bi₂Se₃ by over half."], "caution": "Some of these results are doubtful; see the notes after them.", "values": {"sites": {"Pd1": {"Vzz_1e21_V_per_m2": 0.0}, "Pd2": {"Vzz_1e21_V_per_m2": null}, "Pd3": {"Vzz_1e21_V_per_m2": null}, "Sn": {"Vzz_1e21_V_per_m2": 0.0}, "P": {"Vzz_1e21_V_per_m2": 1.92, "asymmetry": 0.0, "Vzz_axis": "along ⟨100⟩"}}}, "structure": {"cell": {"a": 12.057}, "sites": [["Pd", "4a", 0, 0, 0], ["Pd", "32f", 0.3823, 0.3823, 0.3823], ["Pd", "48h", 0, 0.1722, 0.1722], ["Sn", "8c", 0.25, 0.25, 0.25], ["P", "24e", 0.2613, 0, 0]], "relaxed_in": "r²SCAN", "starting_structure": "a calculated one from the Alexandria database"}, "ground_state": {"method": "r²SCAN", "program": "dft", "energy_above_hull_meV_per_atom": 18, "magnetic_order": "none"}, "notes_on_the_results": {"notes": ["In 10²¹ V/m², Vzz comes out as +0.8 (asymmetry 0.00) at Pd2 and +6.58 (asymmetry 0.43) at Pd3. That isn't given as a value, since it's what is left of large parts that cancel, on which our codes have disagreed.", "Among the atoms of P, Vzz lies along 3 different directions.", "By Löwdin's projections, P's p orbital along the axis of Vzz holds 1.18 electrons, and the two across it 1.21 each on average. These counts move charge from anions to cations, so they compare only between sites with like neighbours, and to about 0.03 electron. In our tests an imbalance of under 0.2 electron followed the gradient poorly."]}, "run_times": {"this_property": ["r²SCAN single point with electric field gradients (29 atoms, 6×6×6 k-mesh): 18 s on 16 vCPUs (Intel Xeon).", "r²SCAN single point with electric field gradients (29 atoms, 5×5×5 k-mesh): 18 s on 4 vCPUs (AMD EPYC).", "r²SCAN single point (29 atoms, 6×6×6 k-mesh): 12 s on 16 vCPUs (AMD EPYC).", "Together these used 9.2 vCPU-minutes."]}}